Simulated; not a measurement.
{"formula": "Li2CuW2O8", "space_group": "P-1", "property": "lattice thermal conductivity", "of": {"temperature_K": 600}, "method": {"name": "the phonons' Boltzmann equation with three-phonon, four-phonon and isotope scattering but none by spins, and wave-like tunnelling between branches, on forces from r²SCAN", "program": "The DFT code, phono3py 4.13 and FourPhonon 1.3, with our own scripts for the force constants", "known_error": "In our test of r²SCAN near 300 K on 7 crystals with such strongly damped phonons, it was typically a factor of 1.4 from the measured value, and mostly too low. None of those was a metal or a magnet, or held hydrogen."}, "notes": ["The conductivity is a mean over directions, for the perfect lattice as it is at 0 K, whether or not that survives to this temperature.", "The force constants were fitted to the forces in 70 randomly displaced supercells, with Born charges found by perturbation theory with PBEsol+U, on the crystal as relaxed in that, with a U of 7 eV on Cu and 6.2 eV on W.", "The forces are those of the antiferromagnetic state that was calculated, at 0 K. Heat that the spins carry is left out, and so is their scattering of phonons. That scattering would lower the lattice's part, above all where the spins are disordered. In our test at 300 K, MnF₂, MnO and MnTe, and NiO and Fe₂O₃ with a U, came out at 0.7 to 1.4 times their measured conductivities, but Cr₂O₃ at 3.4 times.", "The strongest bonds set the cubic forces' share, which says little of a loosely held atom.", "The carriers' medians are weighted by the heat that each mode carries, and that of the free path needn't be the product of the other two. These medians follow whichever modes still carry the heat, so more scattering can raise them.", "Branches are counted from the lowest at each wavevector.", "The phonons' mesh has 567 wavevectors, and a listed mode's share of the heat is that of all its equivalent wavevectors together. The modes nearest Γ also stand for the longer waves that the mesh misses, so their shares, and those of the lowest frequencies, depend on the mesh. The four-phonon rates are sampled at random, so the lifetime and share of a mode that is scattered mostly that way can be far off.", "Tunnelling between branches is in the conductivity, and is left out of the shares of the heat and of the medians.", "The heat capacity and the diffusivity too are the vibrations' alone.", "Wavevectors q are in the reciprocal axes of the conventional cell.", "The values leave out spin–orbit coupling.", "The remaining notes are on the crystal's structure and ground state.", "r²SCAN can choose the wrong magnetic order, or give one to a crystal that really has none."], "caution": "Some of these results are doubtful; see the notes after them.", "values": {"conductivity_W_per_m_K": 2.6, "conductivity_by_axis_W_per_m_K": {"a": 2.7, "b": 2.9, "c": 2.5}, "principal_conductivities_W_per_m_K": [1.8, 2.6, 3.3], "isotopically_pure_conductivity_W_per_m_K": 2.6, "conductivity_in_100_nm_grains_W_per_m_K": 2.2, "conductivity_by_axis_within_one_100_nm_grain_W_per_m_K": {"a": 2.3, "b": 2.5, "c": 2.1}, "frequency_below_which_heat_is_carried_in_100_nm_grains_cm-1": {"50%": 66, "90%": 361}, "percent_of_heat_by_the_lowest_three_branches_in_100_nm_grains": 70, "lattice_thermal_diffusivity_mm2_per_s": 0.73, "isochoric_heat_capacity_MJ_per_m3_K": 3.54, "heat_carriers": {"median_free_path_nm": 13, "median_speed_km_per_s": 2.6, "median_lifetime_ps": 4.1, "percent_of_heat_capacity_that_carries_half_the_heat": 0.73}, "frequency_below_which_heat_is_carried_cm-1": {"50%": 57, "90%": 305}, "percent_of_heat_by_frequency_cm-1": {"0 to 100": 75, "100 to 200": 8, "200 to 300": 6, "300 to 400": 3, "400 to 500": 1, "500 to 600": 1, "over 600": 5}, "percent_of_heat_by_branch": {"1": 24, "2": 26, "3": 26, "4": 2, "5": 2, "6": 1, "7 to 39": 20}, "modes_that_carry_the_most_heat": [{"branch": 3, "at": "q = (1/9, 0, 0)", "equivalent_wavevectors": 2, "frequency_cm-1": 41, "speed_km_per_s": 5.8, "lifetime_ps": 13, "percent_of_heat": 4.1}, {"branch": 3, "at": "q = (0, 0, 1/7)", "equivalent_wavevectors": 2, "frequency_cm-1": 41, "speed_km_per_s": 5.0, "lifetime_ps": 16, "percent_of_heat": 4.0}, {"branch": 3, "at": "q = (0, 1/9, 0)", "equivalent_wavevectors": 2, "frequency_cm-1": 42, "speed_km_per_s": 5.4, "lifetime_ps": 14, "percent_of_heat": 3.6}, {"branch": 2, "at": "q = (1/9, 1/9, 0)", "equivalent_wavevectors": 2, "frequency_cm-1": 28, "speed_km_per_s": 3.2, "lifetime_ps": 19, "percent_of_heat": 1.8}, {"branch": 1, "at": "q = (0, 1/9, 1/7)", "equivalent_wavevectors": 2, "frequency_cm-1": 27, "speed_km_per_s": 2.6, "lifetime_ps": 24, "percent_of_heat": 1.7}, {"branch": 3, "at": "q = (1/9, 0, −1/7)", "equivalent_wavevectors": 2, "frequency_cm-1": 67, "speed_km_per_s": 5.2, "lifetime_ps": 6.3, "percent_of_heat": 1.4}, {"branch": 3, "at": "q = (0, 1/9, 1/7)", "equivalent_wavevectors": 2, "frequency_cm-1": 50, "speed_km_per_s": 5.0, "lifetime_ps": 5.8, "percent_of_heat": 1.4}, {"branch": 2, "at": "q = (0, 1/9, −1/7)", "equivalent_wavevectors": 2, "frequency_cm-1": 35, "speed_km_per_s": 2.7, "lifetime_ps": 25, "percent_of_heat": 1.3}], "heat_capacity_weighted_anharmonic_linewidth_percent_of_frequency": 5.9, "cubic_forces_at_classical_thermal_displacements_percent_of_harmonic": 22, "four_phonon_percent_of_heat_carrying_phonons_scattering": 15, "tunnelling_percent_of_conductivity": 23}, "structure": {"cell": {"a": 4.992, "b": 5.451, "c": 5.873, "alpha": 71.35, "beta": 85.11, "gamma": 66.62}, "sites": [["Li", "2i", 0.4394, 0.0782, 0.2272], ["Cu", "1a", 0, 0, 0], ["W", "2i", 0.2243, 0.5395, 0.6616], ["O", "2i", 0.1599, 0.2926, 0.4309], ["O", "2i", 0.223, 0.229, 0.9102], ["O", "2i", 0.2603, 0.7511, 0.8234], ["O", "2i", 0.3549, 0.721, 0.3556]], "relaxed_in": "r²SCAN", "starting_structure": "a measured one from the Crystallography Open Database"}, "ground_state": {"method": "r²SCAN", "program": "dft", "energy_above_hull_meV_per_atom": 0, "magnetic_order": "antiferromagnetic"}, "notes_on_the_results": {"notes": ["The direction of the lowest principal value lies 39° from the normal to b and c.", "The conductivity would be 19% higher without four-phonon scattering, and unchanged in the relaxation-time approximation.", "Our own correction for the longest sound waves, which phono3py's mesh samples poorly, gives 12% of the conductivity.", "The grains' walls are taken to scatter every phonon. The conductivity in grains includes 0.58 W/(m K) of tunnelling, which was calculated again with the walls' scattering added to the modes' widths. The values by axis within one grain include tunnelling.", "Tunnelling isn't calculated again for the mean values without four-phonon scattering and with one isotope of each element, but is held at 0.58 W/(m K).", "By the fitted force constants, the lowest optical mode at Γ is 100 cm⁻¹, with 83% of its kinetic energy on Cu; and the lowest mode of the waves that double the cell, at q = (0, 1/2, 0), is 56 cm⁻¹, with 78% of its kinetic energy on W and 21% on O. A mode can be low because its atoms are heavy, so these shares needn't show which atom is held most loosely.", "At 600 K its phonons are strongly damped. Heat then also shifts their frequencies, which is left out, and can change the value by a third or more.", "A separate calculation of its harmonic spectrum, by frozen waves, found no imaginary mode at its own wavevectors.", "The remaining notes are on the crystal's structure and ground state.", "Without a U, the gap in r²SCAN of a compound with moments on an open d shell can be several times too narrow."]}, "run_times": {"this_property": ["Drawing of randomly displaced supercells: 4 s on 4 vCPUs (AMD EPYC).", "r²SCAN single point, 74 runs (spin-polarised): from 21 s (78 atoms, 2×2×2 k-mesh) to 83 s (130 atoms, 2×2×2 k-mesh) on 16 vCPUs (AMD EPYC), summing to 56 min.", "PBEsol+U single point, 3 runs (26 atoms, spin-polarised): from 6 s (36 k-points) to 19 s (160 k-points) on 16 vCPUs (AMD EPYC), summing to 32 s.", "PBEsol+U search for the lowest filling of the orbitals (26 atoms, 12 k-points, spin-polarised, light settings): 24 s on 4 vCPUs (AMD EPYC).", "PBEsol+U relaxation (26 atoms, 36 k-points, spin-polarised, 7 steps): 17 s on 16 vCPUs (AMD EPYC).", "PBEsol+U single point with band energies, 2 runs (26 atoms, 160 k-points, spin-polarised): 23 s (bands at 45 k-points) and 33 s (bands at 144 k-points) on 16 vCPUs (AMD EPYC).", "PBEsol+U DFPT permittivity and Born charges with their ground state (26 atoms, 64 k-points, further k-points of its own for the field's response, spin-polarised): 52 s on 16 vCPUs (AMD EPYC).", "phono3py and FourPhonon, phonon Boltzmann transport with three-phonon scattering and randomly sampled four-phonon processes, after a fit of force constants to given forces (13 atoms, 567 three-phonon q-points): 7.5 min on 16 vCPUs (Intel Xeon).", "Together these used 18 vCPU-hours."]}}